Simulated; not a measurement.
{"title": "AsH₃(g) + H* → AsH₂* + H₂(g), at a surface P atom on H-covered GaP(001)-2×2", "sort": "exchange with a surface group", "process": "epitaxy on GaP from the vapour, or its doping, pretreatment or contamination", "equation": "AsH₃(g) + H* → AsH₂* + H₂(g)", "surface": "H-covered GaP(001)-2×2: rows of P dimers. One atom of each dimer bears H. The site is a surface P atom. In the equation, * marks a group on the surface.", "molecules": ["arsine"], "series": [{"series": "exchange with a surface group, as the crystal changes (reaction: AsH₃(g) + H* → AsH₂* + H₂(g); face: (001)-2×2; cover of the other sites: H; at a surface P atom)", "what_changes": "the crystal", "here": "GaP"}, {"series": "exchange with a surface group, as the reaction changes (crystal: GaP; face: (001)-2×2; cover of the other sites: H; at a surface P atom)", "what_changes": "the reaction", "here": "AsH₃(g) + H* → AsH₂* + H₂(g)"}], "method": {"slab": "The slab has 7 atomic layers, and was built at the bulk's r²SCAN+rVV10 lattice constants. Its lowest two layers are held, as is the underside's ending of H on three dangling bonds in four. The top's reconstruction and cover were chosen, and weren't tested against others. For this record DFT relaxed all but the 28 held atoms of the slab's 72 (Ga₂₄P₃₂H₁₆), in a periodic cell of 10.87 by 10.87 Å at 90° (1.18 nm²) that is 27.5 Å high.", "dft": "Plane-wave PAW DFT in our DFT code, with a cutoff of 510 eV (around which the plane waves fade out), a 2×2 mesh of k-points shifted from Γ by 0.5 and 0.5 of a step, Gaussian smearing of 0.02 eV and a dipole correction. Each gas is one molecule in a box, at the same cutoff. Structures were converged on r²SCAN+rVV10's own forces, to 0.03 eV/Å unless a doubt says otherwise, by our optimiser, in which a learned potential only chooses the next point. Each energy is then a single point with a search for lower electronic states, magnetic ones included. The values in HSE06-D3(BJ), rev-vdW-DF2, RPBE and ωB97M-V are such single points on r²SCAN+rVV10's structures, and not those methods' own minima or saddles. RPBE has no dispersion term, so can put a state that dispersion binds, as it does a large adsorbed molecule, far too high.", "search": "Paths were searched with the potential PET-MAD (PET-MAD-S 1.6, learned from r²SCAN without spin), with D3(BJ) added. From 1 choice of reacting atoms it relaxed 112 poses with the bonds half made, tried to climb from 16 of them to saddles, and drove the bonds from 10 other starts, and found 22 paths, repeats included. 3 of the lowest paths were then tried in DFT. The record gives one that runs downhill from the gas if there is one, and otherwise the lowest, preferring those without side reactions. Each saddle has a negative curvature in DFT, and was followed down on both sides. A lower path, or another reaction altogether, may exist. Any barrier between the gas and the path's start wasn't searched for in DFT.", "zero_point_terms": "They are harmonic, from the vibrations of 9 atoms at and around the reacting bonds, with all the others held. Each is for r²SCAN+rVV10's own states, and needn't suit a method whose value is between others. ", "warnings": "The optimiser's points go through the program's interface for dynamics, which can warn of a trajectory's energy whenever the search jumps to an unrelated structure. A real change of electronic state at a given structure shows against its single point, and is then listed as a doubt."}, "known_errors": ["This sort of step hasn't been checked against measurements. Where 17 of our saddles' energies from the gas were set against experiments, mostly for small molecules on silicon and metals, r²SCAN+rVV10 was off by 0.38 eV on average (70% of their mean size), and too low in 16. On the same structures the error was 0.30 eV (55%) in rev-vdW-DF2, 0.28 eV (51%) in RPBE.", "In 94 random steps of this kind, a second search with two to four times the tries found a path more than 0.1 eV lower, or one with no barrier, in 6, where barriers averaged 1.0 eV. Six slower ones hadn't ended, and neither search can find a mechanism that wasn't among its routes.", "On our structures, mostly of non-metals, VASP's single points repeated 133 of r²SCAN+rVV10's barriers to 0.008 eV on average (1% of their mean size), and 159 reaction energies to 0.012 eV (1%). A finer k-mesh moved such values by under 0.01 eV on average (under 1%), and by 0.17 eV at most.", "Energies are electronic ones, extrapolated to no smearing, with no zero-point, thermal or entropy terms and no spin–orbit coupling. They hold for this slab and coverage, and the slab's size wasn't varied for this case."], "reacting_bonds": {"site_and_mechanism": "the molecule's H atom bonds to the surface group's H atom, and the rest of the molecule stays on the surface", "bonds_to_form": ["H74–H71"], "bonds_to_break": ["As73–H74", "P4–H71"], "pairs_that_the_search_drew_together": ["As73–P4"]}, "outcome": "One saddle was found on the path.", "values": [{"quantity": "barrier", "definition": "The energy of the saddle less that of the path's start.", "eV": {"r²SCAN+rVV10": 1.34, "HSE06-D3(BJ)": 1.42, "rev-vdW-DF2": 1.21, "RPBE": 1.35, "ωB97M-V": 1.92}, "agreement": "The slab's 4 methods with dispersion span 0.71 eV, or 53% of r²SCAN+rVV10's value.", "zero_point_term_to_add_eV": {"r²SCAN+rVV10": -0.06}}, {"quantity": "saddle's energy from the gas", "definition": "The energy of the saddle less that of the reactants apart. It's negative where the saddle lies below the gas's level.", "eV": {"r²SCAN+rVV10": 1.07, "HSE06-D3(BJ)": 1.02, "rev-vdW-DF2": 0.96, "RPBE": 1.52, "ωB97M-V": 1.59}, "agreement": "The slab's 4 methods with dispersion agree on the sign, and span 0.63 eV, or 59% of r²SCAN+rVV10's value. RPBE, without dispersion, has the same sign as r²SCAN+rVV10.", "zero_point_term_to_add_eV": {"r²SCAN+rVV10": -0.02}}, {"quantity": "reverse barrier", "definition": "The energy of the saddle less that of the path's end.", "eV": {"r²SCAN+rVV10": 0.69, "HSE06-D3(BJ)": 0.75, "rev-vdW-DF2": 0.71, "RPBE": 0.91, "ωB97M-V": 1.09}, "agreement": "The slab's 4 methods with dispersion span 0.40 eV, or 58% of r²SCAN+rVV10's value.", "zero_point_term_to_add_eV": {"r²SCAN+rVV10": 0.03}}, {"quantity": "largest rise", "definition": "Each method's own largest rise from one state to a later one, between the reactants and the products, among the states that it calculated. In r²SCAN+rVV10 it's from the path's start to the saddle.", "eV": {"r²SCAN+rVV10": 1.34, "HSE06-D3(BJ)": 1.42, "rev-vdW-DF2": 1.21, "RPBE": 1.52, "ωB97M-V": 1.92}, "agreement": "The slab's 4 methods with dispersion span 0.71 eV, or 53% of r²SCAN+rVV10's value.", "zero_point_term_to_add_eV": {"r²SCAN+rVV10": -0.06}}, {"quantity": "adsorption energy", "definition": "The energy of the path's start less that of the reactants apart. It's negative where the gas binds, before it reacts. Only places near the reacting sites were searched.", "eV": {"r²SCAN+rVV10": -0.27, "HSE06-D3(BJ)": -0.41, "rev-vdW-DF2": -0.25, "RPBE": 0.17, "ωB97M-V": -0.33}, "agreement": "The slab's 4 methods with dispersion agree on the sign, and span 0.16 eV, or 59% of r²SCAN+rVV10's value. RPBE, without dispersion, has the opposite sign to r²SCAN+rVV10.", "zero_point_term_to_add_eV": {"r²SCAN+rVV10": 0.03}}, {"quantity": "reaction energy", "definition": "The energy of the products apart less that of the reactants apart. It's negative where the step releases energy. The surface after was relaxed from this path's end, and may not be in its lowest form.", "eV": {"r²SCAN+rVV10": 0.43, "HSE06-D3(BJ)": 0.35, "rev-vdW-DF2": 0.3, "RPBE": 0.61, "ωB97M-V": 0.56}, "agreement": "The slab's 4 methods with dispersion agree on the sign, and span 0.26 eV, or 60% of r²SCAN+rVV10's value. RPBE, without dispersion, has the same sign as r²SCAN+rVV10.", "zero_point_term_to_add_eV": {"r²SCAN+rVV10": -0.12}}, {"quantity": "reaction energy to the lowest product found", "definition": "The same equation's energy, to the lowest product of a separate search over sites and conformers, which a learned potential proposed and DFT relaxed. No path to that product was calculated. This case's series take this value. In it P4 is bonded to P5, As73, Ga14 and Ga12; P6 is bonded to P8, Ga15 and Ga14; As73 is bonded to H75, H76 and P4.", "eV": {"r²SCAN+rVV10": -0.3, "HSE06-D3(BJ)": -0.41, "rev-vdW-DF2": -0.36, "RPBE": -0.05, "ωB97M-V": -0.25}, "agreement": "The slab's 4 methods with dispersion agree on the sign, and span 0.16 eV, or 53% of r²SCAN+rVV10's value. RPBE, without dispersion, has the same sign as r²SCAN+rVV10."}, {"quantity": "reaction energy before anything leaves", "definition": "The energy of the path's end less that of the reactants apart.", "eV": {"r²SCAN+rVV10": 0.38, "HSE06-D3(BJ)": 0.27, "rev-vdW-DF2": 0.25, "RPBE": 0.61, "ωB97M-V": 0.5}, "agreement": "The slab's 4 methods with dispersion agree on the sign, and span 0.25 eV, or 66% of r²SCAN+rVV10's value. RPBE, without dispersion, has the same sign as r²SCAN+rVV10.", "zero_point_term_to_add_eV": {"r²SCAN+rVV10": -0.06}}, {"quantity": "desorption energy of what leaves", "definition": "The energy of the products apart less that of the path's end. It includes the surface's relaxation afterwards, and no barrier to it was searched for.", "eV": {"r²SCAN+rVV10": 0.04, "HSE06-D3(BJ)": 0.08, "rev-vdW-DF2": 0.05, "RPBE": 0.0, "ωB97M-V": 0.06}, "agreement": "The slab's 4 methods with dispersion agree on the sign, and span 0.04 eV.", "zero_point_term_to_add_eV": {"r²SCAN+rVV10": -0.06}}], "rate_constants": {"about": "log₁₀ of rates in s⁻¹ over one saddle at one site, by harmonic transition-state theory. Each takes its method's energies, and r²SCAN+rVV10's quantum vibrations of the atoms that the zero-point terms cover, with those under 50 cm⁻¹ raised to that. The spread is that of the methods with dispersion. It isn't the whole error, since tunnelling, other paths, anharmonic motion and the other atoms' entropy are left out. None is given where a barrier is too low for the theory, or from a molecule that the method binds by under 3kT. They haven't been checked against measurements, and aren't rates of growth or etching.", "tables": [{"of": "From the gas over the saddle. It's for a free site and an ideal gas at 1 Torr, and holds while adsorbed molecules mostly desorb again. None is given where they would mostly fill the site. ", "rates": [{"celsius": 400, "log10_per_second": {"r²SCAN+rVV10": -5.7, "HSE06-D3(BJ)": -5.3, "rev-vdW-DF2": -4.9, "RPBE": -9.1, "ωB97M-V": -9.6}, "spread_in_decades": 4.7}, {"celsius": 550, "log10_per_second": {"r²SCAN+rVV10": -4.1, "HSE06-D3(BJ)": -3.9, "rev-vdW-DF2": -3.5, "RPBE": -6.9, "ωB97M-V": -7.3}, "spread_in_decades": 3.8}, {"celsius": 700, "log10_per_second": {"r²SCAN+rVV10": -3.0, "HSE06-D3(BJ)": -2.8, "rev-vdW-DF2": -2.5, "RPBE": -5.4, "ωB97M-V": -5.8}, "spread_in_decades": 3.3}]}, {"of": "From the path's start over the saddle. The molecule can desorb instead, so this doesn't rank gases by how readily they react. ", "rates": [{"celsius": 400, "log10_per_second": {"r²SCAN+rVV10": 2.2, "HSE06-D3(BJ)": 1.5, "rev-vdW-DF2": 3.1, "RPBE": null, "ωB97M-V": -2.2}, "spread_in_decades": 5.3}, {"celsius": 550, "log10_per_second": {"r²SCAN+rVV10": 3.9, "HSE06-D3(BJ)": 3.4, "rev-vdW-DF2": null, "RPBE": null, "ωB97M-V": 0.3}}, {"celsius": 700, "log10_per_second": {"r²SCAN+rVV10": null, "HSE06-D3(BJ)": 4.7, "rev-vdW-DF2": null, "RPBE": null, "ωB97M-V": 2.1}}]}]}, "states": {"about": "All of these are r²SCAN+rVV10's, unless a key names another method. An atom's number is its place in the cell, and a bonded neighbour is any atom within about 1.3 times the sum of the covalent radii, which at a saddle can be a mere contact. Energies count from the surface before the step, with any arriving gas far away. An imaginary wavenumber is from DFT's curvature along a direction that the optimiser's model gave, so its size is a lower limit. Stiff vibrations are the harmonic ones above 1300 cm⁻¹, of the atoms around the reacting bonds alone. Bader's charges are left out where their basins were doubtful, and on a slab with covalent bonds between like atoms, where their signs can mislead. Löwdin's are on another scale, and are too positive by the electrons that their orbitals miss, as their mean shows. A slab's gap and edges are those of the whole thin slab at its k-points, surface states and underside included, so they aren't the material's own. Those points omit Γ, so they can overstate even the slab's gap, and serve only to compare states. Where a molecule has no bound empty level, its LUMO is a state of its box. The dipole is the whole cell's, and is positive where its positive end is on top.", "in_order": [{"state": "the surface before the step", "is": "a minimum", "lengths_Å": {"P4–H71": 1.41}, "stiff_vibrations_per_cm": [2400], "bonded_neighbours_Å": {"P4": "H71 1.41, P5 2.24, Ga14 2.42, Ga12 2.42", "H71": "P4 1.41"}, "loewdin_charges_e": {"P4": 0.18, "H71": 0.06, "mean of all atoms": 0.03}, "gap_eV": {"r²SCAN+rVV10": 1.9, "HSE06-D3(BJ)": 2.47}, "band_edges_from_the_vacuum_eV": {"r²SCAN+rVV10": {"highest_filled": -5.06, "lowest_empty": -3.16}, "HSE06-D3(BJ)": {"highest_filled": -5.36, "lowest_empty": -2.89}}, "dipole_e_Å": -0.25}, {"state": "the arriving gas", "is": "a molecule of AsH₃", "lengths_Å": {"As73–H74": 1.52}, "stiff_vibrations_per_cm": [2189, 2204, 2204], "bonded_neighbours_Å": {"As73": "H76 1.52, H75 1.52, H74 1.52", "H74": "As73 1.52"}, "loewdin_charges_e": {"As73": 0.09, "H74": 0.03, "mean of all atoms": 0.04}, "homo_lumo_gap_eV": {"r²SCAN+rVV10": 6.79, "HSE06-D3(BJ)": 6.85}}, {"state": "the path's start", "is": "a minimum", "energy_eV": -0.27, "lengths_Å": {"H74–H71": 2.67, "As73–H74": 1.52, "P4–H71": 1.41, "As73–P4": 4.32}, "stiff_vibrations_per_cm": [2159, 2181, 2198, 2411], "bonded_neighbours_Å": {"P4": "H71 1.41, P5 2.24, Ga14 2.42, Ga12 2.42", "H71": "P4 1.41", "As73": "H75 1.52, H74 1.52, H76 1.52", "H74": "As73 1.52"}, "loewdin_charges_e": {"P4": 0.18, "H71": 0.06, "As73": 0.11, "H74": 0.02, "mean of all atoms": 0.03}, "gap_eV": {"r²SCAN+rVV10": 1.9, "HSE06-D3(BJ)": 2.46}, "dipole_e_Å": -0.21}, {"state": "the saddle", "is": "a saddle", "energy_eV": 1.07, "lengths_Å": {"H74–H71": 0.88, "As73–H74": 1.97, "P4–H71": 1.94, "As73–P4": 3.99}, "angles_deg": {"As73–H74–H71": 124, "P4–H71–H74": 164}, "imaginary_wavenumber_per_cm": 302, "stiff_vibrations_per_cm": [2147, 2176, 2243], "bonded_neighbours_Å": {"P4": "P5 2.26, Ga12 2.39, Ga14 2.39", "H71": "H74 0.88", "As73": "H75 1.52, H76 1.52, P2 2.59", "H74": "H71 0.88"}, "loewdin_charges_e": {"P4": -0.03, "H71": 0.07, "As73": 0.23, "H74": -0.05, "mean of all atoms": 0.03}, "gap_eV": {"r²SCAN+rVV10": 1.63, "HSE06-D3(BJ)": 2.12}, "dipole_e_Å": -0.17, "other_bonds_since_the_reactants": "P2–As73 formed"}, {"state": "the path's end", "is": "a minimum", "energy_eV": 0.38, "lengths_Å": {"H74–H71": 0.74, "As73–H74": 3.86, "P4–H71": 3.35, "As73–P4": 5.11}, "stiff_vibrations_per_cm": [2147, 2167, 4368], "bonded_neighbours_Å": {"P4": "P5 2.28, Ga14 2.37, Ga12 2.37", "H71": "H74 0.74", "As73": "H75 1.52, H76 1.52, P2 2.33", "H74": "H71 0.74"}, "loewdin_charges_e": {"P4": -0.13, "H71": 0.04, "As73": 0.16, "H74": 0.03, "mean of all atoms": 0.03}, "gap_eV": {"r²SCAN+rVV10": 1.83, "HSE06-D3(BJ)": 2.34}, "dipole_e_Å": -0.17, "other_bonds_since_the_reactants": "P2–As73 formed"}, {"state": "the surface after the step", "is": "a minimum", "lengths_Å": {"As73–P4": 5.17}, "stiff_vibrations_per_cm": [2146, 2164], "bonded_neighbours_Å": {"P4": "P5 2.29, Ga14 2.37, Ga12 2.37", "As73": "H75 1.52, H76 1.52, P2 2.33"}, "loewdin_charges_e": {"P4": -0.13, "As73": 0.16, "mean of all atoms": 0.03}, "gap_eV": {"r²SCAN+rVV10": 1.83, "HSE06-D3(BJ)": 2.34}, "band_edges_from_the_vacuum_eV": {"r²SCAN+rVV10": {"highest_filled": -4.88, "lowest_empty": -3.04}, "HSE06-D3(BJ)": {"highest_filled": -5.15, "lowest_empty": -2.81}}, "dipole_e_Å": -0.16, "other_bonds_since_the_reactants": "P2–As73 formed"}, {"state": "the leaving gas", "is": "a molecule of H₂", "lengths_Å": {"H74–H71": 0.74}, "stiff_vibrations_per_cm": [4430], "bonded_neighbours_Å": {"H71": "H74 0.74", "H74": "H71 0.74"}, "loewdin_charges_e": {"H71": 0.04, "H74": 0.04, "mean of all atoms": 0.04}, "homo_lumo_gap_eV": {"r²SCAN+rVV10": 10.91, "HSE06-D3(BJ)": 11.49}}]}, "structures": {"about": "Positions in Å of the reacting groups and the atoms that hold them, with the vacuum along +z. The slab is periodic in its plane, so two bonded atoms may be printed a cell apart. The minima and saddles are r²SCAN+rVV10's.", "the path's start": "P2 10.08 0.88 15.16; P4 6.19 4.76 14.86; P5 4.63 6.33 15.15; Ga12 5.27 2.82 13.73; Ga14 8.12 5.69 13.73; H71 6.52 4.44 16.19; As73 9.55 3.87 17.43; H74 8.60 5.00 17.78; H75 8.47 2.82 17.61; H76 9.22 4.00 15.95", "the saddle": "P2 10.07 0.89 14.93; P4 6.25 4.70 15.06; P5 4.66 6.30 15.20; Ga12 5.32 2.91 13.79; Ga14 8.04 5.64 13.78; H71 6.98 3.97 16.70; As73 8.85 2.21 16.78; H74 7.46 3.52 17.28; H75 7.61 1.44 16.35; H76 8.77 3.11 15.56", "the path's end": "P2 10.11 0.84 14.83; P4 6.30 4.66 15.18; P5 4.69 6.27 15.22; Ga12 5.36 2.96 13.82; Ga14 7.99 5.60 13.82; H71 6.27 2.77 17.95; As73 9.78 1.42 17.06; H74 6.33 2.32 18.54; H75 8.69 0.39 17.27; H76 8.77 2.47 16.63"}, "run_times": ["relaxations with the learned potential PET-MAD and D3(BJ) (72 atoms): 20 s on 8 vCPUs (AMD EPYC).", "search for the step's paths with the learned potential PET-MAD and D3(BJ), 2 runs (76 atoms): 1,012 to 1,542 s each on 16 vCPUs (AMD EPYC, Intel Xeon).", "r²SCAN+rVV10 relaxation in our DFT code, with the learned potential PET-MAD choosing the steps, 9 runs (72 to 76 atoms): 36 to 163 s each on 16 vCPUs (AMD EPYC, AMD EPYC 9755, Intel Xeon).", "r²SCAN+rVV10 single point in our DFT code, with a search for lower electronic states, 12 runs (72 to 76 atoms): 74 to 250 s each on 16 vCPUs (AMD EPYC, AMD EPYC 9755, Intel Xeon).", "r²SCAN+rVV10 relaxation of a molecule in our DFT code, with the learned potential PET-MAD choosing the steps, 2 runs (2 to 4 atoms): 14 to 26 s each on 8 vCPUs (AMD EPYC, AMD EPYC 9755).", "r²SCAN+rVV10 single point of a molecule in our DFT code, with a search for lower electronic states, 2 runs (2 to 4 atoms): 15 to 33 s each on 8 vCPUs (AMD EPYC, AMD EPYC 9755).", "r²SCAN+rVV10 search for saddles and their ends in our DFT code, with the learned potential PET-MAD choosing the steps (76 atoms): 1,383 s on 16 vCPUs (Intel Xeon).", "search for the lowest product with the learned potential PET-MAD and D3(BJ), 2 runs (76 atoms): 117 to 176 s each on 16 vCPUs (AMD EPYC).", "rev-vdW-DF2 single point in our DFT code, with a search for lower electronic states, 3 runs (72 to 74 atoms): 52 to 89 s each on 16 vCPUs (AMD EPYC).", "RPBE single point in our DFT code, with a search for lower electronic states, 3 runs (72 to 74 atoms): 39 to 88 s each on 16 vCPUs (AMD EPYC, Intel Xeon).", "HSE06-D3(BJ) single point in our DFT code, with a search for lower electronic states, 2 runs (74 atoms): 20 to 27 s each on one H100.", "ωB97M-V single point in our DFT code, with a search for lower electronic states, 2 runs (74 atoms): 44 to 53 s each on one H100.", "rev-vdW-DF2 single point of a molecule in our DFT code, with a search for lower electronic states, 2 runs (2 to 4 atoms): 11 to 21 s each on 8 vCPUs (AMD EPYC, Intel Xeon).", "RPBE single point of a molecule in our DFT code, with a search for lower electronic states, 2 runs (2 to 4 atoms): 7 to 25 s each on 8 vCPUs (AMD EPYC, Intel Xeon).", "HSE06-D3(BJ) single point of a molecule in our DFT code, with a search for lower electronic states, 2 runs (2 to 4 atoms): 12 to 31 s each on 8 vCPUs (AMD EPYC, Intel Xeon).", "ωB97M-V single point of a molecule in our DFT code, with a search for lower electronic states, 2 runs (2 to 4 atoms): 36 to 71 s each on 8 vCPUs (AMD EPYC, Intel Xeon).", "HSE06-D3(BJ) single point in our DFT code, with a search for lower electronic states (72 atoms): 16 s on one H200.", "ωB97M-V single point in our DFT code, with a search for lower electronic states (72 atoms): 36 s on one H200.", "rev-vdW-DF2 single points on 4 structures in our DFT code, with a search for lower electronic states (76 atoms): 425 s on 16 vCPUs (AMD EPYC).", "RPBE single points on 4 structures in our DFT code, with a search for lower electronic states (76 atoms): 285 s on 16 vCPUs (Intel Xeon).", "HSE06-D3(BJ) single points on 4 structures in our DFT code, with a search for lower electronic states (76 atoms): 2,347 s on 16 vCPUs (Intel Xeon).", "ωB97M-V single points on 4 structures in our DFT code, with a search for lower electronic states (76 atoms): 9,183 s on 16 vCPUs (AMD EPYC).", "r²SCAN+rVV10 force constants by finite differences in our DFT code, 5 runs (72 to 76 atoms): 282 to 1,209 s each on 16 vCPUs (AMD EPYC, Intel Xeon).", "r²SCAN+rVV10 force constants by finite differences in our DFT code, 2 runs (2 to 4 atoms): 38 to 60 s each on 8 vCPUs (AMD EPYC, Intel Xeon)."]}